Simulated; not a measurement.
{"formula": "La6Al3S14", "space_group": "P3", "property": "plasma frequency and Fermi velocity", "method": {"name": "r²SCAN", "program": "The DFT code and BoltzTraP2 26.3.1", "known_error": "In our tests on 28 metals, its plasma frequencies missed the measured ones by 13% in the median and were mostly too high, most of all in the magnets Fe and FeSn, at 1.7 and 2.6 times the measured."}, "notes": ["BoltzTraP2 interpolated the bands from 233 irreducible k-points. The sums over the Fermi surface are at 300 K, without spin–orbit coupling. The plasma frequency is Drude's, unscreened. All electrons are taken to have one mean free path λ, which isn't calculated. Correlations that make electrons heavier are left out."], "caution": "The crystal's structure or ground state is in some doubt; see the notes after the results.", "structure": {"cell": {"a": 10.254, "c": 5.938}, "sites": [["La", "3d", 0.0347, 0.4678, 0], ["La", "3d", 0.2967, 0.1996, 0.5012], ["Al", "1a", 0, 0, 0.0799], ["Al", "1b", "1/3", "2/3", 0.5829], ["Al", "1c", "2/3", "1/3", 0.7336], ["S", "1a", 0, 0, 0.7087], ["S", "1b", "1/3", "2/3", 0.2112], ["S", "3d", 0.0805, 0.2308, 0.2253], ["S", "3d", 0.186, 0.7503, 0.7281], ["S", "3d", 0.4366, 0.2483, 0.9614], ["S", "3d", 0.5181, 0.1027, 0.5066]], "relaxed_in": "r²SCAN", "starting_structure": "a calculated one from the Alexandria database"}, "values": {"plasma_frequency_eV": 1.08, "rms_fermi_velocity_1e5_m_per_s": 1.63, "resistivity_times_mean_free_path_1e-16_ohm_m2": 73.3, "lowest_plasma_frequency_eV": 0.96, "highest_plasma_frequency_eV": 1.28, "resistivity_times_mean_free_path_along_best_axis_1e-16_ohm_m2": 50.9, "resistivity_times_mean_free_path_along_worst_axis_1e-16_ohm_m2": 94.0}, "ground_state": {"method": "r²SCAN", "program": "dft", "energy_above_hull_meV_per_atom": 42, "magnetic_order": "none"}, "notes_on_the_results": {"notes": ["The plasma frequency is 0.96 eV in the ab plane and 1.28 along c, with a root mean square of 1.08. On their own k-mesh, these sums have 0.39 states per eV and atom at the Fermi level.", "The resistivity times λ is 94.0 × 10⁻¹⁶ Ω m² in the ab plane and 50.9 along c, with a harmonic mean of 73.3.", "The remaining notes are on the crystal's structure and ground state.", "The ground state's Fermi level lies about 0.3 eV below a gap of about 2.5 eV, with 1 hole between them for every 23 atoms. A functional without exact exchange, or a high symmetry, can spread out a carrier that the real crystal traps."]}, "run_times": {"this_property": ["r²SCAN single point with band energies, 5 runs (23 atoms, 112 k-points): from 23 s (bands at 34 k-points) to 90 s (bands at 320 k-points) on 16 vCPUs (AMD EPYC), summing to 5.3 min.", "BoltzTraP2, band interpolation and Boltzmann transport, 3 runs (23 atoms, 6 bands): from 2 s (88 irreducible k-points) to 3 s (233 irreducible k-points) on 4 vCPUs (AMD EPYC), summing to 8 s.", "Together these used 86 vCPU-minutes."]}}